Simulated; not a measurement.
{"formula": "Sr2NdTaO6", "space_group": "P2_1/c", "property": "electronic permittivity and Born charges", "method": {"name": "HSE06 perturbation theory, with the ions held, on the structure from r²SCAN", "program": "our DFT code", "known_error": "In our tests of HSE06 on 19 crystals without moments, the electronic permittivity was typically 2% from the measured one, and at worst 35% too low, but no tested crystal had 4f in the core."}, "notes": ["The indices and the reflectance, at normal incidence, hold well below the gap and above the vibrations, and the polarisability is by Clausius and Mossotti's relation. A single permittivity is a mean over directions, and the single index and the reflectance follow from the mean electronic permittivity. The principal indices are listed lowest first, and the birefringence is their spread.", "Tensors have x along a and y in the plane of a and b, and a Born tensor is that of the atom at its site's listed position, with a row for each direction of the field. An element's sites are numbered in the structure's order.", "The structure's stability wasn't tested in HSE06.", "The values leave out spin–orbit coupling.", "The remaining notes are on the crystal's structure and ground state.", "Nd is calculated as trivalent, with its 4f electrons held in the core, so their moment and levels are left out. Its PAW file is pslibrary's, regenerated with an added f projector that was set by agreement with VASP.", "The gap in r²SCAN is usually too narrow, but the 4f levels that are left out, above all Pr's and Tb's, can really lie inside a wide gap, and make the real one narrower still.", "The ground state's values with spin–orbit coupling are our DFT code's without it, plus the changes that VASP finds in r²SCAN, since our DFT code can't add it with our PAW files that hold 4f electrons in the core."], "caution": "Some of these results are doubtful; see the notes after them.", "values": {"electronic_permittivity": 3.89, "refractive_index": 1.97, "principal_refractive_indices": [1.964, 1.975, 1.977], "birefringence": 0.013, "reflectance_below_the_gap": 0.107, "electronic_polarisability_Å3_per_formula_unit": 17.3, "electronic_permittivity_tensor": [[3.9, 0, -0.01], [0, 3.91, 0], [-0.01, 0, 3.86]], "born_charges_e": [{"site": "Sr", "mean": 2.46, "tensor": [[2.52, -0.12, -0.05], [-0.16, 2.47, 0.04], [0.01, 0.07, 2.4]]}, {"site": "Nd", "mean": 4.52, "tensor": [[4.48, -0.33, 0.48], [0.18, 4.57, 0.1], [-0.32, 0.22, 4.5]]}, {"site": "Ta", "mean": 6.69, "tensor": [[6.7, -0.31, -0.44], [0.12, 6.71, -0.09], [0.25, -0.2, 6.67]]}, {"site": "O1", "mean": -2.69, "tensor": [[-2.02, -0.03, -0.35], [-0.1, -1.75, 0.14], [-0.34, 0.14, -4.3]]}, {"site": "O2", "mean": -2.69, "tensor": [[-3.28, 1.26, 0.2], [1.25, -2.96, -0.05], [0.2, -0.07, -1.83]]}, {"site": "O3", "mean": -2.69, "tensor": [[-2.81, 1.21, 0.18], [1.24, -3.39, -0.31], [0.17, -0.33, -1.86]]}]}, "structure": {"cell": {"a": 5.871, "b": 6.015, "c": 10.203, "beta": 124.82}, "sites": [["Sr", "4e", 0.2604, 0.0443, 0.7487], ["Nd", "2a", 0, 0, 0], ["Ta", "2d", 0.5, 0, 0.5], ["O", "4e", 0.1772, 0.0352, 0.2722], ["O", "4e", 0.2735, 0.6863, 0.0469], ["O", "4e", 0.3732, 0.2729, 0.555]], "relaxed_in": "r²SCAN", "starting_structure": "a measured one from the Crystallography Open Database"}, "ground_state": {"method": "r²SCAN", "program": "our DFT code", "energy_above_hull_meV_per_atom": 0, "magnetic_order_without_4f_moments": "none"}, "notes_on_the_results": {"notes": ["The field's k-mesh was a little too coarse. So HSE06's response is corrected by two thirds of the change that r²SCAN shows from that mesh to a converged one, since HSE06's electronic permittivity changed by about that share in our tests. Uncorrected, the mean electronic permittivity is 3.84."]}, "run_times": {"this_property": ["Our DFT code, HSE06 single point (20 atoms, 8 k-points): 41 s on 16 vCPUs (AMD EPYC).", "Our DFT code, HSE06 DFPT permittivity and Born charges with their ground state (20 atoms, 8 k-points): 7.0 min on 16 vCPUs (AMD EPYC).", "Our DFT code, r²SCAN DFPT permittivity and Born charges with their ground state, 2 runs (20 atoms): 40 s (8 k-points) and 2.5 min (36 k-points, 144-point k-mesh for the field's response in a reduced basis) on 16 vCPUs (AMD EPYC).", "Together these used 2.9 vCPU-hours."]}}